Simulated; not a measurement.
{"formula": "LaIr2Al9", "space_group": "I4_1/amd", "property": "Mössbauer parameters", "of": {"nucleus": "193Ir"}, "method": {"name": "r²SCAN", "program": "dft", "known_error": "These runs use's own PAW data, which differ from the ground state's."}, "notes": ["Spin–orbit coupling is left out, which can move the gradients at and beside Ir. In our tests it moved some heavy elements' by next to nothing, and Bi's in Bi₂Se₃ by over half."], "values": {"sites": {"Ir": {"isomer_shift_mm_per_s": 0.46, "quadrupole_splitting_mm_per_s": 1.97, "Vzz_1e21_V_per_m2": 11.8, "asymmetry": 0.72, "Vzz_axis": "at 58° to its shortest bond (to Al)"}}}, "structure": {"origin_choice": 2, "cell": {"a": 10.696, "c": 7.009}, "sites": [["La", "4a", 0, 0.75, 0.125], ["Ir", "8d", 0, 0, 0.5], ["Al", "4b", 0, 0.25, 0.375], ["Al", "32i", 0.1227, 0.0483, 0.1872]], "relaxed_in": "r²SCAN", "starting_structure": "a calculated one from the Alexandria database"}, "ground_state": {"method": "r²SCAN", "program": "dft", "energy_above_hull_meV_per_atom": 20, "magnetic_order": "none"}, "notes_on_the_results": {"notes": ["The parameters are for atoms at rest. Velocities are for the γ ray of 73 keV. The splitting has the sign of eQVzz, for the ground level's tabulated quadrupole moment Q of +751 mb (Stone, IAEA, INDC(NDS)-0833, 2021).", "By Löwdin's projections in the DFT code, Ir's d orbitals hold 8.21 electrons, and dxy + dx²−y² − (dxz + dyz)/2 − dz² is −0.04, with z along the axis of Vzz. These counts move charge from anions to cations, so they compare only between sites with like neighbours, and to about 0.03 electron. A positive imbalance makes Vzz more positive, but uneven p orbitals, which aren't counted, often outweigh it.", "The isomer shift is against Ir metal, from the density at the nucleus by a straight line that is fitted to the measured shifts of 7 sites. So few sites make the known error itself unsure, and five of them are complex ions, which we calculated in salts of our own choice."]}, "run_times": {"this_property": ["r²SCAN single point with electric field gradients (24 atoms, 500 k-points): 2.3 min on 4 vCPUs (Intel Xeon).", "r²SCAN single point with electric field gradients on a coarser k-mesh as a check (24 atoms, 256 k-points): 76 s on 4 vCPUs (Intel Xeon).", "r²SCAN single point (24 atoms, 256 k-points): 13 s on 16 vCPUs (AMD EPYC).", "Together these used 18 vCPU-minutes."]}}